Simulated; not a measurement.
{"formula": "LaMgNi4", "space_group": "F-43m", "property": "Bader charges", "method": {"name": "r²SCAN, with Bader's analysis of the density", "program": "our DFT code", "known_error": "In our tests on over 100 crystals, our DFT code's and VASP's mean charges of an element differed by 0.01 e in the median, and by about 0.3 e at most, in perchlorates, where our DFT code's match a calculation with all the electrons."}, "notes": ["A Bader charge is not an oxidation state: in a salt it's usually smaller, and in an alloy it also counts how the atoms share the space.", "Our own script averages the atoms' charges, and gives any maximum of the density on a bond between two like atoms of a non-metal or metalloid to those atoms.", "Electrons between the atoms, as in an electride, count as an atom's unless the density has a maximum there."], "caution": "The crystal's structure or ground state is in some doubt; see the notes after the results.", "values": {"mean_charges_e": {"La": 1.14, "Mg": 1.51, "Ni": -0.66}, "mean_basin_volumes_Å3": {"La": 19.8, "Mg": 6.2, "Ni": 15.7}}, "structure": {"cell": {"a": 7.08}, "sites": [["La", "4a", 0, 0, 0], ["Mg", "4c", 0.25, 0.25, 0.25], ["Ni", "16e", 0.6231, 0.6231, 0.6231]], "relaxed_in": "r²SCAN", "starting_structure": "a calculated one from the Materials Project"}, "ground_state": {"method": "r²SCAN", "program": "our DFT code", "energy_above_hull_meV_per_atom": 0, "magnetic_order": "ferromagnetic", "kind_of_order_is_decided_in_this_method": false}, "notes_on_the_results": {"notes": ["The remaining notes are on the crystal's structure and ground state.", "The magnetic order is undecided, since the lowest states are too close to rank with confidence. DFT often gives a metal weak moments that the real one lacks, so this one's may not be real."]}, "run_times": {"this_property": ["Our DFT code, r²SCAN single point with Bader charges (6 atoms, 1,024 k-points, spin-polarised): 28 s on 4 vCPUs (AMD EPYC)."]}}